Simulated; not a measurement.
{"formula": "Na2Tl2OBr2", "space_group": "I4/mmm", "property": "spin–orbit splittings at the band edges", "method": {"name": "r²SCAN with spin–orbit coupling", "program": "dft", "known_error": "In our tests on 11 semiconductors with no atom heavier than tellurium, r²SCAN's split-off energies were typically 5% under the measured ones (in Carrier and Wei, arXiv:cond-mat/0403409), while its gaps are usually too narrow, and its spin splittings have had only one test against measurement (Sakano et al., arXiv:1205.3005)."}, "notes": ["The bands, and so the gap, were made self-consistent with spin–orbit coupling, with no atom moved.", "The crystal has an inversion, which with time reversal keeps every level twofold, so no band's spins are split.", "Coordinates of k are in the reciprocal axes of the conventional cell.", "The remaining notes are on the crystal's structure and ground state.", "The gap in r²SCAN+rVV10 is typically 20 to 30% too narrow, by our tests.", "With spin–orbit coupling a gap in r²SCAN+rVV10 is usually too narrow, so it needn't be nearer the real one than the gap without."], "values": {"r²SCAN_gap_without_the_coupling_eV": 2.71, "r²SCAN_gap_with_the_coupling_eV": 2.51, "valence_top_at": "zone-boundary point k = (0, 0, 1)", "conduction_bottom_at": "zone-boundary point k = (0.5, 0, 0.5)", "valence_spin_splitting_meV": 0, "valence_spin_splitting_coefficient_α_eV_Å": 0, "conduction_spin_splitting_meV": 0, "conduction_spin_splitting_coefficient_α_eV_Å": 0}, "structure": {"cell": {"a": 4.696, "c": 16.503}, "sites": [["Na", "4c", 0, 0.5, 0], ["Tl", "4e", 0, 0, 0.1466], ["O", "2a", 0, 0, 0], ["Br", "4e", 0, 0, 0.3823]], "relaxed_in": "r²SCAN+rVV10", "starting_structure": "a calculated one, made by putting other elements into a structure from the Materials Project or the Crystallography Open Database and relaxing it with the learned potential PET-OMat"}, "ground_state": {"method": "r²SCAN+rVV10", "program": "dft", "energy_above_hull_meV_per_atom": 85, "magnetic_order": "none"}, "notes_on_the_results": {"notes": ["Without the coupling, neither edge is a threefold level that lies clear of the other bands, so no split-off energy is given."]}, "run_times": {"this_property": ["r²SCAN single point, 2 runs (7 atoms): 4 s (75 k-points) and 8 s (243 k-points) on 4 vCPUs (Intel Xeon).", "r²SCAN single point with band energies, 2 runs (7 atoms, 75 k-points): 6 s (bands at 56 k-points) and 9 s (bands at 20 k-points) on 4 vCPUs (Intel Xeon).", "r²SCAN+SOC single point with band energies (7 atoms, 75 k-points, with a search for the band edges over many further k-points): 9 s on 16 vCPUs (Intel Xeon).", "Together these used 4.2 vCPU-minutes."]}}